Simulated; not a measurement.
{"formula": "Rh3Ir3Pt", "space_group": "R-3", "property": "optical response and colour of a metal", "method": {"name": "r²SCAN", "program": "dft", "known_error": "In our tests on 21 metals, its reflectance near 633 nm missed the measured one by 4 percentage points in the median, but by 19 to 28 in copper, TiN and AuAl₂, and in an earlier test by 38 in VN."}, "notes": ["The spectrum is that of independent particles, without local fields or spin–orbit coupling. The free electrons' damping isn't calculated, but taken as 0.1 eV. The transitions between bands are smeared by 0.1 eV, and their lifetimes, which would smooth peaks and dips, are left out.", "A reflectance is a flat surface's at normal incidence, and the colour is that of its mirror reflection in daylight. They and ε are means over polarisations. The film is free-standing and has that mean ε, and the sunlight is AM1.5G. The sphere is far smaller than the wavelength, and a value for a range is a mean over photon energy.", "The lowest plasmon is taken as the first energy at which ε₁ rises through zero with an ε₂ under 2, or under 5 if that zero is sharp."], "structure": {"cell": {"a": 7.179, "c": 13.307}, "sites": [["Rh", "18f", 0.0439, 0.2368, 0.4174], ["Ir", "18f", 0.0487, 0.2371, 0.918], ["Pt", "6c", 0, 0, 0.2492]], "relaxed_in": "r²SCAN", "starting_structure": "a calculated one from the Alexandria database"}, "values": {"unscreened_plasma_energy_of_free_electrons_eV": 6.4, "least_unscreened_plasma_energy_over_polarisations_eV": 6.31, "polarisation_of_plasmon_and_onset": "none, as they are those of the mean ε", "lowest_plasmon_eV": null, "interband_onset_eV": null, "reflectance_percent": {"450 nm": 77, "550 nm": 79, "633 nm": 80, "650 nm": 80}, "permittivity_at_633_nm": {"ε1": -33, "ε2": 35}, "interband_ε2": {"0.5 eV": 218, "0.75 eV": 97, "1 eV": 62, "1.25 eV": 52, "1.5 eV": 45, "2 eV": 34, "3 eV": 16, "5 eV": 4.0}, "plasmonic_quality_−ε1/ε2_at_633_nm": 0.92, "colour_CIELAB": {"L*": 91, "a*": -1, "b*": 2, "C*": 2}, "sunlight_absorbed_by_an_opaque_piece_percent": 18, "daylight_through_a_10_nm_film_percent": 10, "width_of_hyperbolic_range_eV": 0.0, "absorption_of_a_small_sphere_in_water_um2_per_um3": {"400 to 700 nm": 6.7, "700 to 1350 nm": 1.6}, "mean_interband_ε2_from_800_to_2500_nm": 80}, "ground_state": {"method": "r²SCAN", "program": "dft", "energy_above_hull_meV_per_atom": 36, "magnetic_order": "none"}, "notes_on_the_results": {"notes": ["The free electrons' plasma energy is 6.40 eV (6.3 across c and 6.6 along c). The mean ε₁ first rises through zero at 8.62 eV, but with an ε₂ of 2.6 that is too damped to count as a plasmon. With such a loss a zero counts only if its width is under a fifth of its energy, and this one's width is 6.14 eV. The mean ε has no plasmon up to 24 eV.", "The mean ε₂ of the transitions between bands is already over 1 at 0.3 eV, the lowest energy that is looked at, so no onset is given.", "The absorption of a small sphere of it in water has no strong, clear peak between 0.5 and 5 eV, but rises to 76 μm² per μm³ by 5 eV. The sphere's plasmon needs ε₁ near −3.5 and a small ε₂."]}, "run_times": {"this_property": ["r²SCAN single point with independent-particle optics (14 atoms, 7×7×7 k-mesh, 254 bands, k·p interpolation between the k-points): 99 s on 16 vCPUs (Intel Xeon)."]}}